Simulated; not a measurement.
{"formula": "VNi12Sb3", "space_group": "P4/mmm", "property": "magnetic ground state among collinear orders", "method": {"name": "r²SCAN", "program": "dft", "known_error": "On metals of V to Ni other than oxides and halides in our tests, it told rightly whether a magnet has a net moment or is an antiferromagnet in 82 of 96, made strong magnets' net moments 14% too large on average, and gave moments to 13 of 22 that have no magnetic order. Its competing phases and elements may have used any of our builds. Put on one zero, their energies agreed within 0.13 meV per atom in nine of ten, but about one magnetic run in fifty ended in another state."}, "notes": ["The moments are spins alone, and a site's is that within a sphere whose radius is about 0.4 of its atom's shortest bond.", "A label such as Ni2 counts that element's sites, in the structure's order.", "The values with spin–orbit coupling rest on a further run, with no atom moved and the spins started along c. All the others leave it out.", "The polarisation is averaged over about 0.1 eV.", "Moments that are too large can reverse the polarisation's sign, as they do in iron.", "In our tests r²SCAN made most magnetic metals' net moments too large, a few by over half. A weak moment can be several times too large, and even a large one may not be real."], "caution": "Some of these results are doubtful; see the notes after them.", "values": {"magnetic_order": "ferromagnetic", "kind_of_order_is_decided_in_this_method": false, "net_moment_μB_per_formula_unit": 1.53, "magnetisation_T": 0.092, "site_moments_μB": {"V": 0.21, "Ni2": 0.13, "Ni3": 0.15, "Ni5": 0.21}, "spin_polarisation_at_fermi_level_percent": 2, "with_spin_orbit": {"sizes_of_spin_moments_μB": {"V": 0.24, "Ni": {"from": 0.01, "to": 0.22}}, "net_spin_moment_μB_per_formula_unit": 1.71}, "without_it_on_the_same_k_points": {"sizes_of_spin_moments_μB": {"V": 0.25, "Ni": {"from": 0.01, "to": 0.23}}, "net_spin_moment_μB_per_formula_unit": 1.76}, "list_of_orders": [{"order": "parallel spins", "energy_meV_per_magnetic_atom": 0}, {"order": "no moments", "energy_meV_per_magnetic_atom": 1.0}]}, "structure": {"cell": {"a": 3.658, "c": 14.554}, "sites": [["V", "1a", 0, 0, 0], ["Ni", "1c", 0.5, 0.5, 0], ["Ni", "1d", 0.5, 0.5, 0.5], ["Ni", "2h", 0.5, 0.5, 0.2432], ["Ni", "4i", 0, 0.5, 0.1127], ["Ni", "4i", 0, 0.5, 0.3718], ["Sb", "1b", 0, 0, 0.5], ["Sb", "2g", 0, 0, 0.2439]], "relaxed_in": "r²SCAN", "starting_structure": "a calculated one from the Alexandria database"}, "ground_state": {"method": "r²SCAN", "program": "dft", "energy_above_hull_meV_per_atom": 42}, "notes_on_the_results": {"notes": ["By their coarse meshes of k-points, the list's energies can be several meV off.", "The magnetic order is undecided, since the lowest states are too close to rank with confidence. One of them has no moments, and the values are for another. DFT often gives a metal weak moments that the real one lacks, so this one's may not be real.", "This is the lowest state found from 54 collinear starts. The list's distances and energies, per magnetic atom, are from rougher runs with fewer k-points, on the structure relaxed from parallel spins. With the full k-points, and relaxed only where that promised a gain, the best other state lies 1.4 meV per magnetic atom higher. The atoms that count as magnetic here are all of the V and 7/12 of the Ni."]}}